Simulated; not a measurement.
{"formula": "LaCo2Sn2", "space_group": "P4/nmm", "property": "electric field gradients and quadrupole couplings", "method": {"name": "r²SCAN", "program": "dft", "known_error": "In our tests on 74 crystals, none a known magnet or with a U, 83 quadrupole couplings lay typically 10% from the measured ones, but small ones can be far off, and in four salts with nearly degenerate d orbitals Fe's Mössbauer splittings were mostly 1.6 to 3 times too large."}, "notes": ["The gradients are for atoms at rest. Vzz is the tensor's principal value of largest size. A coupling is the size of eQVzz/h, for the isotope's tabulated quadrupole moment Q (Stone, IAEA, INDC(NDS)-0833, 2021). A site's number counts its element's sites in the structure's order.", "Spin–orbit coupling is left out, which can move the gradients at and beside Sn. In our tests it moved some heavy elements' by next to nothing, and Bi's in Bi₂Se₃ by over half.", "The gradients are those of the magnetic state, whose order, uneven filling of the orbitals or slight distortion can give a site a gradient or an asymmetry that the structure's symmetry forbids. Where it makes a site's atoms differ, the largest is given. An NQR line leaves out the hyperfine field of that order, which would split it.", "The remaining notes are on the crystal's structure and ground state.", "r²SCAN puts the magnetic metals Cr, Fe and Co too low in energy beside many of their compounds, so one that has been made can seem unstable, most of all where that element is among its competing phases.", "r²SCAN can give a metal moments that are too large, or that the real one lacks, and can choose the wrong order."], "caution": "Some of these results are doubtful; see the notes after them.", "values": {"sites": {"La": {"Vzz_1e21_V_per_m2": 2.72, "asymmetry": 0.5, "isotope": "139La", "quadrupole_coupling_size_MHz": 13.5, "highest_NQR_line_MHz": 2.83}, "Co1": {"Vzz_1e21_V_per_m2": 1.0, "asymmetry": 0.36, "Vzz_axis": "at right angles to c", "isotope": "59Co", "quadrupole_coupling_size_MHz": 10.2, "highest_NQR_line_MHz": 2.16}, "Co2": {"Vzz_1e21_V_per_m2": 3.25, "asymmetry": 0.06, "Vzz_axis": "along c (towards a neighbouring Sn)", "isotope": "59Co", "quadrupole_coupling_size_MHz": 33.1, "highest_NQR_line_MHz": 7.08}, "Sn1": {"Vzz_1e21_V_per_m2": -15.3, "asymmetry": 0.09}, "Sn2": {"Vzz_1e21_V_per_m2": 1.1, "asymmetry": 0.17}}}, "structure": {"origin_choice": 2, "cell": {"a": 4.522, "c": 10.378}, "sites": [["La", "2c", 0.25, 0.25, 0.2363], ["Co", "2a", 0.75, 0.25, 0], ["Co", "2c", 0.25, 0.25, 0.6267], ["Sn", "2b", 0.75, 0.25, 0.5], ["Sn", "2c", 0.25, 0.25, 0.8754]], "relaxed_in": "r²SCAN", "starting_structure": "a calculated one from the Alexandria database"}, "ground_state": {"method": "r²SCAN", "program": "dft", "energy_above_hull_meV_per_atom": 143, "magnetic_order": "antiferromagnetic"}, "notes_on_the_results": {"notes": ["By Löwdin's projections, Co1's d orbitals hold 7.79 electrons, and dxy + dx²−y² − (dxz + dyz)/2 − dz² is +0.07, with z along the axis of Vzz; Co2's d orbitals hold 7.88 electrons, and dxy + dx²−y² − (dxz + dyz)/2 − dz² is +0.15, with z along the axis of Vzz. These counts move charge from anions to cations, so they compare only between sites with like neighbours, and to about 0.03 electron. A positive imbalance makes Vzz more positive, but uneven p orbitals, which aren't counted, often outweigh it.", "At La, Sn1 and Sn2, a coarser mesh of k-points may change the gradient by up to a quarter, or by 0.04 × 10²¹ V/m² where it is small.", "The remaining notes are on the crystal's structure and ground state.", "Another structure of this formula, one built by analogy with a form of LaCo₂Ge₂, in space group I4/mmm, lies 13 meV per atom below the crystal.", "In its magnetic order, a distortion strains the crystal by up to 0.8% and shifts atoms by up to 0.02 Å, which is averaged out in the structure that is given."]}, "run_times": {"this_property": ["r²SCAN single point with electric field gradients, 2 runs (20 atoms, spin-polarised): 3.6 min (216 k-points) and 5.4 min (420 k-points) on 16 vCPUs (Intel Xeon).", "r²SCAN single point (20 atoms, 216 k-points, spin-polarised): 4.2 min on 16 vCPUs (Intel Xeon).", "Together these used 3.5 vCPU-hours."]}}